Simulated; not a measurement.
{"formula": "Cu4O(AsO4)2", "space_group": "Pnma", "property": "magnetic ground state among collinear orders", "method": {"name": "r²SCAN", "program": "dft", "known_error": "On insulators without a U in our tests, it told rightly whether a magnet has a net moment or is an antiferromagnet in 124 of 135, missed measured ordered moments by 0.4 μB on average, and gave an order to 9 of 22 that really have none. Its competing phases and elements may have used any of our builds. Put on one zero, their energies agreed within 0.13 meV per atom in nine of ten, but about one magnetic run in fifty ended in another state."}, "notes": ["The moments are spins alone, and a site's is that within a sphere whose radius is about 0.4 of its atom's shortest bond.", "A label such as Cu1 counts that element's sites, in the structure's order."], "caution": "Some of these results are doubtful; see the notes after them.", "values": {"magnetic_order": "antiferromagnetic", "kind_of_order_is_decided_in_this_method": false, "net_moment_μB_per_formula_unit": 0.0, "site_moments_μB": {"Cu1": [0.68, -0.68], "Cu2": [0.66, -0.66], "Cu3": [0.64, -0.64], "O1": [0.07, -0.07], "O3": [0.06, -0.06, 0.03, -0.03], "O4": [0.2, -0.2, 0.02, -0.02], "O5": [0.03, -0.03], "O6": [0.09, -0.09, 0.05, -0.05], "O7": [0.08, -0.08, 0.0]}, "list_of_orders": [{"order": "spins opposed in half of the Cu1–Cu3 pairs at 2.94 Å, all of the Cu1–Cu2 pairs at 3.04 Å, all of the Cu1–Cu1 pairs at 4.19 Å and all of the Cu1–Cu2 pairs at 5.98 Å", "energy_meV_per_magnetic_atom": -18.4}, {"order": "spins opposed in half of the Cu1–Cu3 pairs at 2.94 Å, all of the Cu1–Cu2 pairs at 3.04 Å, all of the Cu1–Cu1 pairs at 4.19 Å and none of the Cu1–Cu2 pairs at 5.98 Å", "energy_meV_per_magnetic_atom": -18.3}, {"order": "the ground state's order (spins opposed in half of the Cu1–Cu3 pairs at 2.94 Å, half of the Cu1–Cu2 pairs at 3.04 Å, none of the Cu1–Cu1 pairs at 4.19 Å and half of the Cu1–Cu2 pairs at 5.98 Å)", "energy_meV_per_magnetic_atom": -18.2}, {"order": "spins opposed in all of the Cu1–Cu3 pairs at 2.94 Å, none of the Cu1–Cu2 pairs at 3.04 Å, none of the Cu1–Cu1 pairs at 4.19 Å and all of the Cu1–Cu2 pairs at 5.98 Å", "energy_meV_per_magnetic_atom": -13.9}, {"order": "parallel spins", "energy_meV_per_magnetic_atom": 0}]}, "structure": {"cell": {"a": 8.241, "b": 6.384, "c": 13.897}, "sites": [["Cu", "4c", 0.0797, 0.25, 0.0875], ["Cu", "4c", 0.3653, 0.25, 0.9484], ["Cu", "8d", 0.1456, 0.0062, 0.6555], ["As", "4c", 0.1586, 0.25, 0.4113], ["As", "4c", 0.5016, 0.25, 0.6564], ["O", "4c", 0.0988, 0.25, 0.5293], ["O", "4c", 0.1134, 0.25, 0.7398], ["O", "4c", 0.1315, 0.25, 0.9375], ["O", "4c", 0.3118, 0.25, 0.0887], ["O", "4c", 0.3564, 0.25, 0.3941], ["O", "8d", 0.0865, 0.0255, 0.3597], ["O", "8d", 0.1179, 0.5355, 0.1491]], "relaxed_in": "r²SCAN", "starting_structure": "a measured one from the Crystallography Open Database"}, "ground_state": {"method": "r²SCAN", "program": "dft", "energy_above_hull_meV_per_atom": 13}, "notes_on_the_results": {"notes": ["By their coarse meshes of k-points, the list's energies can be several meV off.", "The magnetic order is undecided, since the lowest states are too close to rank with confidence. One of them has a net moment of 1.0 μB per formula unit, and the values are for another. Spins are opposed in half of the Cu1–Cu3 pairs at 2.95 Å and in half of the Cu1–Cu2 pairs at 3.05 Å.", "This is the lowest state found from 86 collinear starts. The list's distances and energies, per Cu, are from rougher runs with fewer k-points, on the structure relaxed from parallel spins. With the two compared states relaxed and with the full k-points, this state lies 20 meV per Cu below parallel spins. The order that is lowest in the list has no final run to set against this one, so the pattern of the opposed spins is in doubt. The list leaves out further states, from −18.2 up.", "In its magnetic order, a distortion shifts atoms by up to 0.08 Å, which is averaged out in the structure that is given. Before that averaging, half of Cu2 has 5 O at 1.93 to 2.23 Å and half has 5 O at 1.93 to 2.19 Å; Cu1 has 5 O at 1.86 to 2.13 Å.", "Without a U, the gap in r²SCAN of a compound with moments on an open d shell can be several times too narrow."]}}